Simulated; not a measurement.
{"formula": "Hg2Ge2As3P", "space_group": "C2", "property": "surface energy and work function", "of": {"face": "(0 0 1)", "terminations": ["Hg, with As at 0.65 Å beneath it as cut", "As, with Hg at 0.77 Å beneath it as cut"]}, "method": {"name": "r²SCAN+rVV10 on a slab", "program": "dft", "known_error": "In our r²SCAN tests, work functions were 0.2 eV too low on average and up to 0.7 (37 faces of 16 crystals), and five elements' mean surface energies within 21% of measurement; compounds' are untested."}, "notes": ["The surface stress is rough: in our test on one face of a metal, it went from 0.8 to 1.9 N/m with the mesh and the thickness.", "The cut breaks 8.1 Hg–As (2.64 to 2.65 Å) and 2.7 Ge–As (2.45 Å) bonds per nm², for the two new faces together.", "The slab's two sides differ, so its energy and stress are their means, and any pair of numbers is in the order of the terminations.", "The slab is bare and stoichiometric. A learned potential (PET-OMat) chose its cut and starting positions, from which r²SCAN+rVV10 relaxed it, with its middle held. A reconstruction may have been missed, and no other thickness was tried.", "The values leave out spin–orbit coupling."], "caution": "Some of these results are doubtful; see the notes after them.", "structure": {"cell": {"a": 12.597, "b": 5.904, "c": 5.866, "beta": 117.13}, "sites": [["Hg", "4c", 0.1197, 0, 0.8523], ["Ge", "4c", 0.1238, 0.5125, 0.3762], ["As", "2a", 0, 0.2838, 0], ["As", "4c", 0.2516, 0.2648, 0.7274], ["P", "2b", 0, 0.7226, 0.5]], "relaxed_in": "r²SCAN+rVV10", "starting_structure": "a calculated one from the Open Quantum Materials Database", "slab": {"atoms": 24, "thickness_A": 15.7, "surface_cell": {"a": 5.9, "b": 6.96, "gamma": 115.1}}}, "values": {"mean_surface_energy_J_per_m2": 0.69, "work_function_eV": [4.89, 4.62], "mean_tensile_surface_stress_averaged_over_directions_N_per_m": 1.5, "outer_atoms_move_out_from_slab_middle_A": [{"Hg": -0.78}, {"As": -0.23}]}, "ground_state": {"method": "r²SCAN+rVV10", "program": "dft", "energy_above_hull_meV_per_atom": 44, "magnetic_order": "none"}, "notes_on_the_results": {"notes": ["Another cut of this face gives 0.66 J/m², as the mean of its two sides.", "Another cut of this face, which the learned potential puts about as low or lower, wasn't calculated to the end or failed a check.", "The remaining notes are on the crystal's structure and ground state.", "The ground state's bands, in r²SCAN+rVV10, touch or overlap only slightly, and that functional can close a real gap."]}, "run_times": {"this_property": ["The learned potential PET-OMat, first guess at the structure, which DFT may not use (8 atoms): 7 s on 4 vCPUs (AMD EPYC).", "The learned potential PET-OMat, screening and relaxations of candidate slabs, 4 runs (at most 128 atoms): from 46 s (1 face) to 6.2 min (15 faces) on 16 vCPUs, summing to 9.1 min.", "r²SCAN+rVV10 relaxation in a fixed cell, 6 runs (cell with vacuum): from 57 s (24 atoms, 42 k-points, 6 steps) to 4.6 min (48 atoms, 24 k-points, 6 steps) on 16 vCPUs, summing to 14 min.", "r²SCAN+rVV10 single point, 10 runs: from 32 s (8 atoms, 1,040 k-points) to 1.9 min (16 atoms, 520 k-points) on 16 vCPUs, summing to 13 min.", "r²SCAN+rVV10 single point (16 atoms, 650 k-points): 4.2 min on 4 vCPUs (Intel Xeon 6975P-C).", "r²SCAN+rVV10 single point (8 atoms, 1,040 k-points): 4 s on one H100 GPU.", "r²SCAN+rVV10 single point with band energies, 3 runs (48 atoms, cell with vacuum): from 2.2 min (50 k-points, bands at 18 k-points) to 3.0 min (40 k-points, bands at 17 k-points) on 16 vCPUs (AMD EPYC), summing to 7.8 min.", "Together these used 12 vCPU-hours and 4 s of an H100.", "These runs were for 6 cuts of its faces together."]}}